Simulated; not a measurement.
{"formula": "BaMnGe", "space_group": "P4/nmm", "property": "surface energy and work function", "of": {"face": "(0 0 1)", "termination": "Ba, with Ge at 1.14 Å beneath it as cut"}, "method": {"name": "r²SCAN on a slab", "program": "dft", "known_error": "In our r²SCAN tests on four faces of Fe and Ni, work functions were 0.25 to 1.0 eV too low, and Fe's mean surface energy matched measurement; other magnets' are untested."}, "notes": ["The slab was started in the crystal's magnetic order, and no other was tried at the face.", "The surface stress is rough: in our test on one face of a metal, it went from 0.8 to 1.9 N/m with the mesh and the thickness.", "The moments are sizes, for each element's outermost atoms, however deep those lie. Each is within a sphere whose radius is about 0.4 of its atom's shortest bond, so a change in that bond at the face changes the value by that alone.", "The cut breaks 19.8 Ba–Ba (4.23 Å) bonds per nm², besides 9.9 Ba–Ge (3.92 Å) contacts, for the two new faces together.", "The slab is bare and stoichiometric. A learned potential (PET-OMat) chose its cut and starting positions, from which r²SCAN relaxed it. A reconstruction may have been missed, and no other thickness was tried.", "The remaining notes are on the crystal's structure and ground state.", "r²SCAN can give a metal moments that are too large, or that the real one lacks, and can choose the wrong order.", "r²SCAN's large moments on Mn made several metals' volumes over 5% too large in our tests."], "caution": "Some of these results are doubtful; see the notes after them.", "structure": {"origin_choice": 2, "cell": {"a": 4.498, "c": 7.985}, "sites": [["Ba", "2c", 0.25, 0.25, 0.3258], ["Mn", "2a", 0.75, 0.25, 0], ["Ge", "2c", 0.25, 0.25, 0.817]], "relaxed_in": "r²SCAN", "starting_structure": "a measured one from the Crystallography Open Database", "slab": {"atoms": 12, "thickness_A": 16.0, "surface_cell": {"a": 4.5, "b": 4.5, "gamma": 90.0}}}, "values": {"surface_energy_J_per_m2": 0.2, "work_function_eV": 1.83, "tensile_surface_stress_averaged_over_directions_N_per_m": 0.8, "outer_atoms_move_out_from_slab_middle_A": {"Ba": 0.04}, "moment_within_spheres_of_topmost_atoms_μB": {"Mn": 4.06}, "their_moment_within_spheres_in_the_crystal_μB": {"Mn": 4.08}}, "ground_state": {"method": "r²SCAN", "program": "dft", "energy_above_hull_meV_per_atom": 0, "magnetic_order": "antiferromagnetic"}, "notes_on_the_results": {"notes": ["Those differ slightly, which adds to the error of any difference between the runs, and can by itself fail a check.", "The atoms of so soft a crystal can stay where the learned potential left them, with forces under the limit, so the outer atoms' moves are unsure."]}, "run_times": {"this_property": ["The learned potential PET-OMat, first guess at the structure, which DFT may not use (12 atoms): 11 s on 4 vCPUs (AMD EPYC).", "The learned potential PET-OMat, screening and relaxations of candidate slabs (at most 96 atoms, 12 faces): 3.2 min on 16 vCPUs (AMD EPYC).", "r²SCAN relaxation in a fixed cell (12 atoms, 81 k-points, spin-polarised, cell with vacuum, 4 steps): 26 s on 16 vCPUs (AMD EPYC).", "r²SCAN single point (12 atoms, 169 k-points, spin-polarised, cell with vacuum): 55 s on 16 vCPUs (AMD EPYC).", "r²SCAN single point (12 atoms, 845 k-points, spin-polarised): 23 s on 16 vCPUs (AMD EPYC).", "Together these used 79 vCPU-minutes."]}}